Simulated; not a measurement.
{"formula": "BaAg2SiSe2S2", "space_group": "C2", "property": "electric field gradients and quadrupole couplings", "method": {"name": "r²SCAN+rVV10", "program": "dft", "known_error": "In our tests on 74 crystals, 83 quadrupole couplings of various elements lay typically 10% from the measured ones, and within 25% four times in five, though small ones can be far off."}, "notes": ["The gradients are for atoms at rest. Vzz is the tensor's principal value of largest size. A coupling is the size of eQVzz/h, for the isotope's tabulated quadrupole moment Q (Stone, IAEA, INDC(NDS)-0833, 2021). A site's number counts its element's sites in the structure's order.", "The remaining notes are on the crystal's structure and ground state.", "r²SCAN+rVV10 puts Cu's and Ag's filled d levels too high, so such a compound's gap is typically 0.6 to 1.1 eV too narrow, and can close."], "caution": "Some of these results are doubtful; see the notes after them.", "structure": {"cell": {"a": 9.661, "b": 8.041, "c": 6.851, "beta": 133.25}, "sites": [["Ag", "2a", 0, 0, 0], ["Ag", "2a", 0, 0.3857, 0], ["Ba", "2b", 0, 0.6792, 0.5], ["Si", "2b", 0, 0.1685, 0.5], ["Se", "4c", 0.1927, 0.3303, 0.8757], ["S", "4c", 0.18, 0.0226, 0.4933]], "relaxed_in": "r²SCAN+rVV10", "starting_structure": "a calculated one from the Open Quantum Materials Database"}, "values": {"sites": {"Ag1": {"Vzz_1e21_V_per_m2": -11.4, "asymmetry": 0.58}, "Ag2": {"Vzz_1e21_V_per_m2": -13.2, "asymmetry": 0.62}, "Ba": {"Vzz_1e21_V_per_m2": -3.49, "asymmetry": 0.45, "isotope": "137Ba", "quadrupole_coupling_size_MHz": 19.9, "highest_NQR_line_MHz": 10.3}, "Si": {"Vzz_1e21_V_per_m2": -1.23, "asymmetry": 0.01}, "Se": {"Vzz_1e21_V_per_m2": 21.8, "asymmetry": 0.84}, "S": {"Vzz_1e21_V_per_m2": 9.44, "asymmetry": 0.81, "Vzz_axis": "towards a neighbouring Si", "isotope": "33S", "quadrupole_coupling_size_MHz": 15.8, "highest_NQR_line_MHz": 8.75}}}, "ground_state": {"method": "r²SCAN+rVV10", "program": "dft", "energy_above_hull_meV_per_atom": 12, "magnetic_order": "none"}, "notes_on_the_results": {"notes": ["By Löwdin's projections, S's p orbital along the axis of Vzz holds 1.37 electrons, and the two across it 1.70 each on average. These counts move charge from anions to cations, so they compare only between sites with like neighbours, and to about 0.03 electron. In our tests such counts followed large changes of a gradient, but not always those of about 10%.", "Where the asymmetry is near 1, Vzz's sign and axis say little."]}, "run_times": {"this_property": ["r²SCAN+rVV10 single point with electric field gradients (8 atoms, 192 k-points): 35 s on 4 vCPUs (AMD EPYC).", "r²SCAN+rVV10 single point (8 atoms, 192 k-points): 44 s on 4 vCPUs (AMD EPYC).", "Together these used 5.3 vCPU-minutes."]}}